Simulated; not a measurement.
{"formula": "Sr2V0.375Ti0.625O4", "space_group": "I4/mmm", "property": "random alloy", "of": {"alloy": "Sr2V1-xTixO4", "x": 0.625}, "method": {"name": "r²SCAN+U (U = 1.4 eV on Ti and 1 eV on V) on a special quasirandom cell of 112 atoms, at 0 K and without the entropy of mixing; the gap is HSE06's without spin–orbit coupling, from that cell's highest filled level to its lowest empty one", "program": "The DFT code, and icet 4.0 for the arrangement", "known_error": "In our tests on seven magnetic oxides of Ti or V, HSE06's gap was 0.9 to 2.2 eV wider than the measured one."}, "notes": ["The gap is that of one small arrangement, whose outermost levels may lie on a few atoms, so it can differ in a larger cell.", "In our tests two codes' mixing energies differed by up to 1.3 meV per atom, which here would be 0.04 eV in the interaction parameter.", "HSE06 can hold up the moments of an open d shell, and open a false gap in a compound that is really a metal, or make a real gap far too wide.", "r²SCAN+U can choose the wrong magnetic order for an end member, or give one to a crystal that really has none.", "The distances are means over each shared site's 6 nearest atoms.", "The formation energy is relative to fcc Sr (ferromagnetic in r²SCAN, unlike the real metal; the moments lower that metal by about 8 meV per Sr atom), Ti's fitted energy, V's fitted energy and O₂'s fitted energy."], "caution": "Some of these results are doubtful; see the notes after them.", "values": {"band_gap_eV": 2.7, "mixing_energy_meV_per_atom": -2.0, "interaction_parameter_eV_per_shared_site": -0.059, "formation_energy_eV_per_atom": -3.237, "net_spin_moment_μB_per_atom": 0.0, "mean_sizes_of_spin_moments_in_atomic_spheres_μB": {"V": 0.77}, "density_g_per_cm3": 5.06, "volume_Å3_per_atom": 13.51, "volume_above_vegards_law_percent": 0.0, "mean_nearest_neighbour_distances_Å": {"V–O": 1.93, "Ti–O": 1.96}}, "structure": {"cell": {"a": 3.894, "c": 12.474}, "sites": [["Sr", "4e", 0, 0, 0.3563], [{"V": 0.375, "Ti": 0.625}, "2a", 0, 0, 0], ["O", "4c", 0, 0.5, 0], ["O", "4e", 0, 0, 0.1569]], "relaxed_in": "r²SCAN+U", "starting_structure": "one between the relaxed Sr2VO4 and Sr2TiO4, both begun in the structure of Sr2VO4, which is a measured one from the Crystallography Open Database"}, "ground_state": {"method": "r²SCAN+U", "program": "dft", "energy_above_hull_meV_per_atom": 0}, "notes_on_the_results": {"notes": ["The cell's spins were started in the antiferromagnetic order that was found for Sr2VO4, with its ions' orbitals filled as in the end members. No other start was tried, so a lower state may exist, and a real alloy's spins may be disordered. The mixing energy is taken from each end member's own lowest state, which for Sr2TiO4 has no moments.", "A U can give moments to a compound with one d electron that really has none, as it does the metal SrVO₃, and VO₂, whose ions really pair. An end member here has similarly small moments, so the alloy's values may share that doubt.", "The structure is the supercell's average, in Sr2VO4's symmetry, and the atoms lie up to 0.06 Å from its sites. A learned potential took the relaxation's first steps, and DFT finished it."]}, "run_times": {"this_property": ["r²SCAN+U single point, 20 runs: from 5 s (7 atoms, 100 k-points, spin-polarised) to 1.9 min (14 atoms, 256 k-points, spin-polarised) on 4 vCPUs, summing to 7.6 min.", "r²SCAN+U single point (14 atoms, 144 k-points, spin-polarised, light settings): 7 s on 16 vCPUs (AMD EPYC).", "r²SCAN+U single point (14 atoms, 50 k-points, spin-polarised): 3 s on one H100 GPU.", "r²SCAN+U search for the lowest filling of the orbitals, 5 runs (spin-polarised, light settings): from 4 s to 21 min (both of those: 14 atoms, 3×3×3 k-mesh) on 4 vCPUs, summing to 27 min.", "r²SCAN+U relaxation, 2 runs (spin-polarised): 24 s (7 atoms, 243 k-points, 7 steps) and 77 s (14 atoms, 120 k-points, 16 steps) on 4 vCPUs (Intel Xeon).", "r²SCAN+U relaxation, 2 runs (14 atoms, spin-polarised): 4 s (120 k-points, 3 steps) and 4 s (200 k-points, 6 steps) on one H100 GPU.", "r²SCAN+U relaxation, 2 runs (14 atoms, spin-polarised): 17 s (200 k-points, 2 steps) and 40 s (120 k-points, 14 steps) on 16 vCPUs (AMD EPYC).", "r²SCAN+U single point (14 atoms, 48 k-points, spin-polarised): 49 s on 4 vCPUs (Intel Xeon Platinum 8375C).", "r²SCAN+U single point with band energies, 3 runs (14 atoms, 200 k-points, spin-polarised): from 22 s (bands at 17 k-points) to 68 s (bands at 128 k-points) on 4 vCPUs (Intel Xeon), summing to 2.1 min.", "The learned potential PET-MAD, first guess at the structure, which DFT may not use (7 atoms): 16 s on 4 vCPUs (AMD EPYC).", "r²SCAN+U single point, 2 runs (7 atoms): 8 s (100 k-points, spin-polarised) and 11 s (400 k-points) on 4 vCPUs (AMD EPYC).", "r²SCAN+U single point (112 atoms, 48 k-points, spin-polarised): 12 min on 16 vCPUs (AMD EPYC).", "r²SCAN+U relaxation (7 atoms, 100 k-points, 5 steps): 8 s on 4 vCPUs (AMD EPYC).", "r²SCAN+U relaxation (112 atoms, 18 k-points, spin-polarised, 5 steps): 7.3 min on 16 vCPUs (AMD EPYC).", "r²SCAN+U single point with band energies, 2 runs (7 atoms, 400 k-points): 8 s (bands at 21 k-points) and 10 s (bands at 60 k-points) on 4 vCPUs (AMD EPYC).", "r²SCAN+U single point with band energies, 2 runs (112 atoms, 48 k-points, spin-polarised): 15 min (bands at 37 k-points) and 19 min (bands at 53 k-points) on 16 vCPUs (AMD EPYC).", "The learned potential PET-OMat, relaxations of the shaken end members, with the choice of their supercell (112 atoms): 50 s on 4 vCPUs (AMD EPYC).", "icet and the learned potential PET-OMat, search for a special quasirandom structure, and its relaxation to start DFT from (112 atoms): 42 s on 4 vCPUs (AMD EPYC).", "HSE06 single point with band energies (112 atoms, 4 k-points, bands at 2 k-points, spin-polarised): 6.0 min on 32 vCPUs (AMD EPYC).", "Together these used 21 vCPU-hours and 11 s of an H100.", "Its runs, timed or not, include those on its pure end members."]}}